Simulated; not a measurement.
{"formula": "RbU2O6", "space_group": "Imma", "property": "Bader charges", "method": {"name": "r²SCAN+U (U = 1 eV on uranium), with Bader's analysis of the density", "program": "our DFT code", "known_error": "In our tests on over 100 crystals, our DFT code's and VASP's mean charges of an element differed by 0.01 e in the median, and by about 0.3 e at most, in perchlorates, where our DFT code's match a calculation with all the electrons."}, "notes": ["Sites are numbered by element in the order of the structure's list, and are given only where an element's atoms differ by 0.05 e or more.", "A Bader charge is not an oxidation state: in a salt it's usually smaller, and in an alloy it also counts how the atoms share the space.", "Our own script averages the atoms' charges, and gives any maximum of the density on a bond between two like atoms of a non-metal or metalloid to those atoms.", "The values leave out spin–orbit coupling.", "The remaining notes are on the crystal's structure and ground state.", "The ground state's moments on uranium are the spins alone, without the orbital moments that spin–orbit coupling brings. The real moments on uranium, and their order, may be quite different, or they may vanish.", "In our tests on UO₂, CeO₂ and CeF₃, the gap in r²SCAN+U was about 1 to 3 eV too narrow (against the measured gaps in Chen and Kaltsoyannis, J. Phys. Chem. C 126, 11426, 2022; Lukens et al., Chemical Science, 2023; and Itoh et al., Journal of Luminescence, 2009).", "With spin–orbit coupling a gap in r²SCAN+U is usually too narrow, so it needn't be nearer the real one than the gap without.", "r²SCAN+U can choose the wrong magnetic order, or give one to a crystal that really has none.", "With a U, an order of the f orbitals can distort a crystal far more than it really does."], "structure": {"cell": {"a": 7.847, "b": 7.974, "c": 11.218}, "sites": [["Rb", "4e", 0, 0.25, 0.599], ["U", "4a", 0, 0, 0], ["U", "4c", 0.25, 0.25, 0.25], ["O", "4e", 0, 0.25, 0.3201], ["O", "4e", 0, 0.25, 0.9389], ["O", "16j", 0.1882, 0.0563, 0.1219]], "relaxed_in": "r²SCAN+U (U = 1 eV on uranium)", "starting_structure": "a calculated one from the Alexandria database"}, "values": {"mean_charges_e": {"Rb": 0.93, "U": 2.97, "O": -1.15}, "charges_of_unlike_sites_e": {"U1": 3.06, "U2": 2.88, "O1": -1.18, "O2": -1.12, "O3": -1.14}, "mean_basin_volumes_Å3": {"Rb": 33.1, "U": 14.9, "O": 17.9}}, "ground_state": {"method": "r²SCAN+U", "program": "our DFT code", "energy_above_hull_meV_per_atom": 39, "magnetic_order": "antiferromagnetic"}, "notes_on_the_results": {"notes": ["The basins leave out 3% of the cell, where the density is under 0.001 electrons per bohr³.", "The remaining notes are on the crystal's structure and ground state.", "The crystal's relaxation began in space group Fd-3m with 18 atoms in the primitive cell, and didn't keep that symmetry."]}, "run_times": {"this_property": ["Our DFT code, r²SCAN+U single point with Bader charges (18 atoms, 5×5×5 k-mesh, spin-polarised): 30 s on 16 vCPUs (AMD EPYC)."]}}